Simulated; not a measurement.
{"material": "amorphous SiO₂/largely crystalline HfO₂ with an oxide layer of 75% Ga and 25% Y", "family": "dipole layers between amorphous silica and largely crystalline hafnia", "design": {"dopant": "Ga", "codopant": "Y", "share": 25}, "added_cations_1e14_per_cm2": {"Ga": 5.44, "Y": 1.81}, "method": "Learned potentials made this structure. NEP89 quenched the two films, and PET-MAD relaxed them, and then, with every mass set to 25 u, melted the middle of the stack at 5000 K, held it at 3200 K for 4.5 ps, cooled it to 1400 K in 9 ps and then to 100 K, and relaxed it. r²SCAN at 500 eV (PAW, Γ point, dipole correction) then relaxed it for up to 12 steps, towards 0.12 eV/Å. Atoms tagged 0 stayed where the potentials put them, and those tagged 2 moved as one body. The undoped stacks' and crystalline oxides' values were calculated beforehand in the DFT code, with the same PAW files. A threshold shift is the vacuum step of a blank, which is the same stack with a layer of HfO₂, less this stack's.", "check_against_measurements": "This method missed its check: for six elements, differences between mean shifts were 0.32 V off, where 0.25 was allowed and predicting no change gives 0.44. That supports a large change's direction, and not its size. The other quantities are unchecked. No measured shift was compared for Ga. Measured with Y alone, in other stacks: −0.14 V for 0.1 nm of its oxide, and −0.22 V for 0.7 nm (Zheng et al., IEEE Transactions on Electron Devices, 2022).", "limits": "There is no silicon channel, gate metal or fixed charge, and the layer was put at the interface by hand. The potentials have no explicit long-range electrostatics. PET-MAD's energies favour large dipoles more than r²SCAN's do, so it probably exaggerates differences between layers. The slab's free faces can set its gap. The melt's height is fixed by an assumed volume for each oxide, which the added thickness mostly repeats.", "note": "This is one small glass. Its step scatters from glass to glass by 0.6 to 1.2 V, depending on the layer, so only the mean of many is a prediction. A state's shares are as the DFT code divides it among the atoms, and another division would give other shares.", "zero_of_the_shifts": "The blank only adds HfO₂ to HfO₂, which should shift nothing, yet its vacuum step lies 0.26 ± 0.05 V from that of the stack with no layer, for an unknown cause. So the zero of these shifts is unsure by about that much, and those from the blank were mostly more negative than the measured ones. This layer's mean shift is negative from the blank and positive from the stack with no layer, so the calculation doesn't show which way it moves a threshold.", "threshold_shift_of_all_cells_V": {"mean": -0.03, "standard_error": 0.063, "cells": 128, "mean_from_the_stack_with_no_layer": 0.234}, "r2SCAN": {"vacuum_step_hafnia_less_silica_eV": -0.832, "slab_gap_eV": 3.98, "highest_filled_state_shares": {"Si": 0.0, "O": 0.95, "Hf": 0.04, "Y": 0.0, "Ga": 0.0}, "lowest_empty_state_shares": {"Si": 0.04, "O": 0.59, "Hf": 0.14, "Y": 0.06, "Ga": 0.18}, "threshold_shift_V": -0.946, "largest_force_left_eV_per_angstrom": 0.092, "dopants": {"Ga": {"effective_coordination_number": 4.19, "oxygen_bond_angstrom": 1.864, "share_of_its_oxygens_on_Si": 0.37, "share_of_its_oxygens_on_Hf": 0.53}, "Y": {"effective_coordination_number": 5.36, "oxygen_bond_angstrom": 2.289, "share_of_its_oxygens_on_Si": 0.54, "share_of_its_oxygens_on_Hf": 0.54}}, "Si_O_Si_bridges": 40, "oxygens_on_one_Si": 16, "O_O_bonds": 0}, "structure_from_the_learned_potentials": {"cell_angstrom": [10.5, 10.5, 29.0], "elements": "Si O O Si O O O O O O O O O O Si O O O O Si O Si O Si O O O Si O O Si O Si Si O O O O O Si O O Si Si Si Si Si O O O O O O Si Si O O O Si Si Si Si O O O O O O Si Si O O O O O Hf O O Hf Hf O O O Hf Hf O Hf O Hf O O Hf O O O O O O O O O O Hf Hf O Hf O Hf Hf Hf O O Hf O O O O O O O O Hf O O O O O O Hf O O Hf O Hf Hf O Hf O Hf Hf Hf O O O Y O O Ga O Ga O Ga Ga Y O O O O O Ga Ga O O O", "tags": "01100000110010110111111101010010011001101110101111100110110000110000011012222112121222122211122222122121112111112111221112112121122211112221212211111111111111111111", "positions_angstrom": [[5.218, 5.362, 8.126], [2.208, 5.23, 12.394], [8.403, 3.59, 9.495], [4.324, 3.213, 6.237], [1.137, 1.319, 6.053], [6.629, 0.207, 6.256], [0.399, 10.289, 8.207], [4.559, 6.758, 7.567], [2.847, 5.002, 9.751], [2.93, 0.365, 10.163], [2.836, 3.386, 5.595], [2.194, 7.564, 6.783], [0.828, 8.412, 10.235], [7.838, 1.337, 8.373], [1.838, 3.713, 9.367], [8.934, 6.101, 10.002], [4.456, 1.588, 6.366], [8.978, 9.345, 9.781], [6.593, 7.667, 11.269], [2.791, 1.439, 11.37], [5.682, 5.611, 9.673], [4.158, 10.024, 9.534], [8.845, 1.283, 10.79], [5.457, 2.685, 11.782], [0.028, 6.51, 5.635], [10.08, 9.741, 12.11], [10.154, 7.907, 7.788], [0.58, 8.463, 11.869], [5.563, 3.87, 5.361], [4.366, 4.037, 7.66], [1.734, 9.468, 16.129], [4.326, 9.26, 6.415], [7.028, 4.199, 6.063], [9.421, 4.803, 9.207], [10.186, 7.113, 12.352], [3.38, 8.829, 8.779], [7.637, 2.713, 6.271], [5.054, 9.597, 10.783], [4.312, 1.563, 11.976], [1.472, 2.885, 6.332], [4.346, 6.424, 11.729], [7.427, 9.966, 11.958], [6.072, 9.087, 11.905], [0.607, 7.782, 6.465], [3.372, 5.094, 11.308], [0.201, 0.11, 6.586], [8.833, 10.201, 11.17], [6.981, 5.418, 12.151], [1.805, 1.224, 12.598], [7.348, 1.062, 17.722], [9.752, 0.857, 16.648], [1.792, 2.91, 7.923], [9.182, 0.542, 6.274], [5.91, 6.204, 11.167], [7.869, 2.114, 9.792], [9.522, 5.233, 7.684], [6.431, 2.315, 10.547], [2.276, 2.741, 10.561], [10.381, 8.952, 9.02], [7.81, 1.194, 6.771], [5.103, 0.162, 6.807], [3.623, 8.076, 7.354], [0.377, 4.29, 9.686], [6.214, 2.856, 13.217], [5.194, 0.178, 8.415], [0.514, 9.245, 5.751], [6.644, 5.122, 7.358], [0.252, 3.848, 5.859], [9.777, 5.136, 6.097], [8.346, 0.099, 16.814], [7.512, 10.097, 15.513], [8.309, 4.967, 5.375], [0.871, 2.092, 18.597], [5.475, 8.472, 21.814], [5.476, 5.753, 21.63], [1.978, 7.008, 23.211], [1.977, 5.754, 21.63], [1.694, 0.234, 15.219], [8.954, 5.327, 19.507], [5.473, 1.752, 23.203], [9.68, 6.884, 18.438], [3.723, 0.459, 23.568], [3.854, 9.538, 19.868], [7.224, 9.59, 22.1], [0.225, 4.345, 22.117], [1.972, 3.227, 21.821], [3.54, 8.531, 18.178], [7.222, 2.9, 23.637], [8.972, 1.752, 23.206], [8.975, 3.231, 21.825], [8.636, 9.233, 17.619], [7.148, 3.173, 17.399], [7.168, 9.764, 19.942], [7.224, 8.154, 23.634], [1.968, 0.504, 21.616], [8.979, 5.758, 21.636], [8.972, 0.505, 21.617], [1.977, 8.474, 21.813], [2.139, 7.149, 18.663], [0.223, 2.899, 23.639], [5.473, 0.501, 21.616], [8.477, 3.017, 15.852], [3.725, 4.342, 22.11], [1.675, 0.557, 19.417], [0.288, 4.699, 20.01], [5.887, 5.976, 19.608], [3.726, 8.156, 23.632], [1.95, 5.292, 19.013], [5.123, 5.805, 16.43], [10.288, 2.729, 16.99], [0.796, 4.912, 17.296], [3.782, 4.581, 19.903], [5.476, 7.006, 23.212], [5.204, 9.734, 17.587], [7.516, 7.051, 19.741], [6.476, 5.094, 17.842], [7.222, 0.458, 23.573], [3.728, 5.711, 23.585], [5.605, 7.426, 15.495], [5.679, 2.454, 18.658], [0.959, 3.01, 15.37], [3.726, 9.591, 22.096], [7.172, 4.468, 20.09], [3.205, 8.662, 15.927], [7.226, 5.711, 23.59], [8.736, 5.962, 15.481], [8.976, 8.477, 21.822], [0.133, 9.648, 19.94], [5.641, 9.582, 15.479], [5.475, 3.226, 21.818], [0.233, 5.712, 23.593], [1.972, 1.752, 23.204], [8.908, 3.72, 18.247], [5.611, 0.403, 19.204], [8.876, 8.656, 19.406], [3.298, 4.282, 17.424], [0.227, 9.592, 22.098], [0.22, 0.458, 23.573], [8.978, 7.009, 23.218], [10.311, 6.564, 16.413], [7.225, 4.345, 22.115], [4.735, 6.883, 18.176], [3.723, 2.9, 23.634], [0.23, 8.155, 23.632], [7.885, 4.344, 14.28], [1.07, 5.816, 14.883], [5.325, 8.961, 13.356], [1.957, 1.748, 14.324], [5.944, 3.904, 15.713], [2.283, 4.399, 15.636], [4.568, 4.015, 11.512], [5.041, 2.577, 14.672], [8.742, 6.002, 11.755], [3.522, 7.454, 13.862], [1.976, 9.892, 17.744], [3.613, 5.664, 15.158], [3.284, 3.043, 14.571], [9.536, 4.674, 12.82], [1.913, 8.321, 12.735], [0.591, 5.604, 13.153], [3.982, 3.116, 18.729], [4.989, 0.879, 15.216], [0.552, 8.384, 16.028], [3.517, 1.444, 19.276]]}, "structure_after_r2SCAN": {"cell_angstrom": [10.5, 10.5, 29.0], "elements": "Si O O Si O O O O O O O O O O Si O O O O Si O Si O Si O O O Si O O Si O Si Si O O O O O Si O O Si Si Si Si Si O O O O O O Si Si O O O Si Si Si Si O O O O O O Si Si O O O O O Hf O O Hf Hf O O O Hf Hf O Hf O Hf O O Hf O O O O O O O O O O Hf Hf O Hf O Hf Hf Hf O O Hf O O O O O O O O Hf O O O O O O Hf O O Hf O Hf Hf O Hf O Hf Hf Hf O O O Y O O Ga O Ga O Ga Ga Y O O O O O Ga Ga O O O", "tags": "01100000110010110111111101010010011001101110101111100110110000110000011012222112121222122211122222122121112111112111221112112121122211112221212211111111111111111111", "positions_angstrom": [[5.218, 5.362, 8.126], [2.249, 5.248, 12.296], [8.453, 3.568, 9.526], [4.324, 3.213, 6.237], [1.137, 1.319, 6.053], [6.629, 0.207, 6.256], [0.399, 10.289, 8.207], [4.559, 6.758, 7.567], [2.875, 5.004, 9.657], [2.89, 0.445, 9.963], [2.836, 3.386, 5.595], [2.194, 7.564, 6.783], [0.808, 8.401, 10.236], [7.838, 1.337, 8.373], [1.817, 3.748, 9.336], [8.857, 6.112, 9.973], [4.456, 1.588, 6.366], [8.965, 9.351, 9.754], [6.582, 7.647, 11.142], [2.712, 1.415, 11.236], [5.705, 5.546, 9.652], [4.137, 10.044, 9.493], [8.801, 1.262, 10.823], [5.404, 2.601, 11.643], [0.028, 6.51, 5.635], [9.994, 9.649, 12.121], [10.154, 7.907, 7.788], [0.534, 8.403, 11.869], [5.563, 3.87, 5.361], [4.366, 4.037, 7.66], [1.665, 9.164, 15.883], [4.326, 9.26, 6.415], [7.028, 4.199, 6.063], [9.406, 4.826, 9.208], [10.167, 7.023, 12.314], [3.38, 8.829, 8.779], [7.637, 2.713, 6.271], [4.976, 9.605, 10.767], [4.23, 1.516, 11.846], [1.472, 2.885, 6.332], [4.362, 6.38, 11.635], [7.361, 9.933, 11.904], [6.026, 9.03, 11.819], [0.607, 7.782, 6.465], [3.4, 5.061, 11.207], [0.201, 0.11, 6.586], [8.788, 10.165, 11.161], [6.958, 5.39, 12.125], [1.706, 1.04, 12.399], [7.356, 0.688, 17.468], [9.77, 0.477, 16.408], [1.792, 2.91, 7.923], [9.182, 0.542, 6.274], [5.929, 6.177, 11.118], [7.873, 2.101, 9.78], [9.522, 5.233, 7.684], [6.379, 2.292, 10.403], [2.208, 2.795, 10.564], [10.381, 8.952, 9.02], [7.81, 1.194, 6.771], [5.103, 0.162, 6.807], [3.623, 8.076, 7.354], [0.391, 4.389, 9.674], [6.203, 2.659, 13.046], [5.194, 0.178, 8.415], [0.514, 9.245, 5.751], [6.644, 5.122, 7.358], [0.252, 3.848, 5.859], [9.777, 5.136, 6.097], [8.352, -0.263, 16.554], [7.53, 9.79, 15.224], [8.309, 4.967, 5.375], [0.866, 1.738, 18.329], [5.436, 8.037, 21.511], [5.437, 5.318, 21.326], [1.939, 6.572, 22.908], [1.938, 5.319, 21.326], [1.69, -0.033, 15.02], [8.91, 4.931, 19.22], [5.434, 1.317, 22.9], [9.658, 6.515, 18.2], [3.684, 0.024, 23.264], [3.822, 9.114, 19.586], [7.185, 9.155, 21.797], [0.186, 3.91, 21.814], [1.933, 2.792, 21.518], [3.492, 8.142, 17.889], [7.182, 2.464, 23.334], [8.932, 1.317, 22.902], [8.935, 2.795, 21.521], [8.596, 8.837, 17.322], [7.107, 2.795, 17.142], [7.122, 9.357, 19.648], [7.185, 7.719, 23.33], [1.929, 0.069, 21.313], [8.94, 5.323, 21.332], [8.932, 0.07, 21.313], [1.938, 8.039, 21.51], [2.114, 6.749, 18.368], [0.183, 2.464, 23.335], [5.434, 0.066, 21.312], [8.44, 2.613, 15.599], [3.685, 3.907, 21.806], [1.614, 0.174, 19.147], [0.236, 4.284, 19.718], [5.857, 5.584, 19.327], [3.687, 7.721, 23.329], [1.915, 4.895, 18.761], [5.189, 5.524, 16.154], [10.252, 2.37, 16.742], [0.744, 4.577, 17.036], [3.745, 4.165, 19.624], [5.436, 6.571, 22.909], [5.165, 9.357, 17.328], [7.476, 6.655, 19.47], [6.502, 4.751, 17.574], [7.182, 0.022, 23.269], [3.689, 5.276, 23.281], [5.595, 7.159, 15.235], [5.607, 2.046, 18.336], [0.877, 2.742, 15.109], [3.686, 9.155, 21.793], [7.132, 4.052, 19.789], [3.125, 8.341, 15.694], [7.186, 5.276, 23.287], [8.71, 5.611, 15.274], [8.936, 8.042, 21.519], [0.088, 9.25, 19.645], [5.655, 9.322, 15.27], [5.436, 2.791, 21.515], [0.194, 5.276, 23.29], [1.932, 1.317, 22.901], [8.877, 3.323, 17.972], [5.552, 0.009, 18.954], [8.825, 8.27, 19.12], [3.185, 3.862, 17.198], [0.187, 9.157, 21.795], [0.181, 0.022, 23.27], [8.938, 6.574, 22.915], [10.269, 6.268, 16.193], [7.185, 3.909, 21.812], [4.711, 6.509, 17.904], [3.683, 2.465, 23.33], [0.19, 7.72, 23.328], [7.93, 3.98, 14.053], [1.063, 5.557, 14.703], [5.262, 8.799, 13.229], [1.892, 1.49, 14.138], [5.94, 3.604, 15.48], [2.232, 4.117, 15.459], [4.561, 3.965, 11.442], [4.991, 2.315, 14.474], [8.706, 5.968, 11.731], [3.453, 7.196, 13.726], [1.923, 9.524, 17.499], [3.588, 5.381, 15.019], [3.235, 2.774, 14.362], [9.537, 4.524, 12.593], [1.871, 8.252, 12.712], [0.574, 5.443, 12.978], [3.91, 2.691, 18.45], [5.01, 0.637, 15.059], [0.47, 8.101, 15.758], [3.478, 1.021, 19.028]]}, "run_times": ["melt and quench of 2 cells with the learned potential PET-MAD, 64 runs (164 atoms): 2,656 to 9,174 s each on 4 vCPUs (AMD EPYC, Intel Xeon).", "r²SCAN relaxation, 128 runs (164 atoms): 116 to 869 s each on 16 vCPUs (AMD EPYC, Intel Xeon).", "HSE06 single point, 4 runs (164 atoms): 796 to 1,583 s each on 16 vCPUs (Intel Xeon)."]}